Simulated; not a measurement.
{"step": "cyclo[C(C(CH2)2)CH(O)CHC(C)CHCH]* + O* → cyclo[C(C(CH)(CH2))CH(O)CHC(C)CHCH]* + OH*", "face": "Ru(0001)", "about": "Part of a network of reactions for the thermal atomic layer deposition of Ru on itself. The slab was cut from the crystal at rev-vdW-DF2's lattice (a = 2.711, c = 4.276 Å), and is 6.4 Å thick, with its lowest 50% of atoms held. In rev-vdW-DF2's tests of this slab with Cl, CO and an adatom, a finer k-mesh than the energies' moved an energy of adsorption by up to 0.01 eV (0.5%), a wider cell (where the site was the same) by 0.01 eV (0.6%), and more held layers by 0.07 eV (3.3%), where the percentages are of those energies' mean size.", "method": "Plane-wave PAW DFT in our DFT code. rev-vdW-DF2 made the structures and vibrations, from starts that learned potentials proposed, and r²SCAN+rVV10, optB88-vdW and RPBE are single points on those structures. optB88-vdW is close kin to rev-vdW-DF2, so their agreement shows little, and RPBE has no dispersion, so it binds large fragments too weakly. A star marks what is adsorbed. Each fragment is alone in its cell on a clean face, where a film that grows is crowded and rough. Energies are electronic, with no zero-point energy unless they say so. The slab is Ru100, with its lowest 50 atoms held, in a cell of 1.59 nm² by 22.5 Å, with a dipole correction. Its k-mesh is 2×2 shifted for structures and 3×3 shifted for energies, which are extrapolated from a Gaussian smearing of 0.2 eV. Each energy had a search for lower electronic states. rev-vdW-DF2's also tested for a magnet, and the other methods have spin only where it found one. Wavenumbers are with the slab held still, so by the reduced mass the stretch of a bond to one of its atoms is too low, by up to about half where that atom is much the lighter. Reactants and products are each at their lowest found, and apart, from runs that aren't among those timed here. Atoms count as bonded within 1.22 times the sum of their covalent radii plus 0.1 Å, and hollows of different stacking aren't told apart.", "search": "The learned potential PET-MAD began 18 scans and 40 guesses with the bonds half made, and refined the lowest, which it also tried at 24 other places. Another learned potential climbed from 32 copies of the lowest tops. DFT tried 2 of the lowest paths, and a lower one may exist. Moves between sites and conformers are taken to be faster than the step. One calculator jumped between all these structures, which is the likely cause of any warning on its trajectory's energy.", "known_errors": ["Against 15 barriers of small molecules on Ru, Rh, Ir and NiAl, derived from measurements (three are those of functionals that match molecular beams, one of them RPBE), the mean absolute error was 0.41 eV (46% of the mean size) in rev-vdW-DF2, 0.50 (55%) in r²SCAN+rVV10, 0.35 (39%) in optB88-vdW and 0.16 (18%) in RPBE. On average rev-vdW-DF2 put the 7 from the gas 0.56 eV (77%) too low, the 5 splittings on the surface 0.29 eV (31%) too low and the 3 recombinations 0.28 eV (22%) too high. In rev-vdW-DF2, 29 differences between them of over 0.2 eV (0.87 on average) were 58% off, and 86% had the right sign. So rev-vdW-DF2 missed our pass mark (0.2 eV and 25%, with differences under 50% off and 85% right in sign). RPBE met it. Trends between faces are barely tested. No measured case had a halogen, a precursor or a large ligand, or was on Mo or a silicide.", "A random 162 steps were searched again on PET-MAD alone, about three times as hard and from another seed. In rev-vdW-DF2 its top was over 0.1 eV lower (about 14% of a typical barrier) in 24, and that much higher in 11. Only 10 of the lower ones were converged saddles that lead to the products, and those were at most 0.5 eV lower.", "As a test of the program alone, VASP made r²SCAN+rVV10 single points on the same structures for 1099 steps of smaller fragments without spin. Its barriers differed from our DFT code's by a mean 0.004 eV (0.6% of their mean size), and by at most 0.03."], "outcome": "The top is a saddle that was converged on DFT's forces, with a negative curvature along its mode. DFT relaxations from its two sides gave the structures before and after it. Those could stop at 0.05 eV/Å, so either may be a shelf and no true minimum.", "top_above_the_reactants_eV": {"rev-vdW-DF2": 1.97, "r²SCAN+rVV10": 2.09, "optB88-vdW": 2.07, "RPBE": 2.01, "range": "0.12 eV, 6% of their mean size (0.12 eV without RPBE)"}, "reaction_energy_eV": {"rev-vdW-DF2": 0.98, "r²SCAN+rVV10": 1.04, "optB88-vdW": 1.05, "RPBE": 0.97, "range": "0.08 eV, 8% of their mean size (0.07 eV without RPBE)", "signs": "agree"}, "rates": {"about": "By transition-state theory, at kT/h over the highest in free energy of the top and the two sides, with no tunnelling, diffusion or count of equivalent paths. Where two fragments meet, a constant is per site, and is to be multiplied by both coverages. The adsorbate's atoms vibrate harmonically on a rigid slab, with imaginary modes and those under 50 cm⁻¹ raised to that, which understates the entropy of what is loosely bound.", "°C": [200, 300, 400], "forward": {"rev-vdW-DF2_zero_point_change_to_the_top_eV": -0.19, "rev-vdW-DF2_prefactor_over_the_top_at_300_°C_per_s": "1.2e+13", "log10_rate_constant_per_s": {"rev-vdW-DF2": [-6.0, -2.6, -0.2], "r²SCAN+rVV10": [-7.2, -3.6, -1.1], "optB88-vdW": [-7.0, -3.4, -0.9], "RPBE": [-6.4, -3.0, -0.5], "range": [1.2, 1.0, 0.9], "range_without_RPBE": [1.2, 1.0, 0.9]}}, "backward": {"rev-vdW-DF2_zero_point_change_to_the_top_eV": -0.11, "rev-vdW-DF2_prefactor_over_the_top_at_300_°C_per_s": "2.7e+12", "log10_rate_constant_per_s": {"rev-vdW-DF2": [3.1, 4.7, 5.8], "r²SCAN+rVV10": [2.5, 4.2, 5.4], "optB88-vdW": [2.8, 4.5, 5.6], "RPBE": [2.5, 4.2, 5.4], "range": [0.6, 0.5, 0.4], "range_without_RPBE": [0.6, 0.5, 0.4]}}}, "in_rev-vdW-DF2": {"apart": {"cyclo[C(C(CH2)2)CH(O)CHC(C)CHCH]*": "C to 3 Ru; C to 1 Ru (×7); O to 1 Ru", "O*": "O to 3 Ru", "cyclo[C(C(CH)(CH2))CH(O)CHC(C)CHCH]*": "C to 3 Ru; C to 1 Ru (×7); C to 2 Ru; O to 1 Ru", "OH*": "O to 3 Ru"}, "along_the_path": {"before": {"eV_against_the_top_on_the_structures_mesh": -1.64, "parting_C9–H10_Å": 1.09, "forming_H10–O20_Å": 2.34, "bonded": "C to 3 Ru; C to 1 Ru (×8); O to 1 Ru; O to 3 Ru"}, "top": {"eV_against_the_top_on_the_structures_mesh": 0.0, "parting_C9–H10_Å": 1.5, "forming_H10–O20_Å": 1.25, "bonded": "C to 3 Ru; C to 1 Ru (×7); C to 2 Ru; H to 1 Ru; O to 1 Ru; O to 3 Ru"}, "after": {"eV_against_the_top_on_the_structures_mesh": -0.77, "parting_C9–H10_Å": 2.72, "forming_H10–O20_Å": 1.02, "bonded": "C to 3 Ru; C to 1 Ru (×7); C to 2 Ru; O to 1 Ru; O to 2 Ru"}}, "at_the_top": {"bonds_to_the_slab_Å": {"C1–Ru(s)": [1.98, 2.03, 2.12], "C2–Ru(s)": [2.17], "C3–Ru(s)": [2.23], "C5–Ru(s)": [2.4], "C7–Ru(s)": [2.12], "C8–Ru(s)": [2.28], "C9–Ru(s)": [2.13, 2.25], "H10–Ru(s)": [1.94], "C12–Ru(s)": [2.22], "O17–Ru(s)": [2.01], "C18–Ru(s)": [2.26], "O20–Ru(s)": [2.05, 2.08, 2.19]}, "own_bonds_Å": {"C1–C2": 1.46, "C2–C3": 1.48, "C3–C5": 1.43, "C5–C7": 1.48, "C7–C8": 1.49, "C8–C9": 1.46, "C8–C12": 1.45, "C7–C15": 1.56, "C15–O17": 1.41, "C2–C18": 1.42, "C15–C18": 1.51, "H10–O20": 1.25}, "bader_charge_e": -2.23, "bader_charges_e": {"C1": -0.51, "C2": -0.05, "C3": -0.11, "C5": -0.11, "C7": -0.12, "C8": -0.05, "C9": -0.41, "C12": -0.17, "C15": 0.56, "O17": -0.96, "C18": -0.11, "O20": -0.93}, "work_function_eV": {"clean": 5.29, "with_it": 4.67}, "d_band_centre_of_the_bonded_atoms_when_clean_eV": -1.46, "largest_move_of_a_slab_atom_Å": 0.26, "wavenumbers_cm-1": "1573i 122 160 195 251 292 301 317 329 350 360 380 397 407 433 446 457 481 504 528 550 587 605 615 623 666 681 705 734 768 822 854 880 906 933 974 986 994 1027 1064 1137 1148 1169 1210 1231 1238 1246 1280 1339 1366 1399 1405 1428 2809 2932 2994 3025 3053 3068 3073", "structure_Å": "C1 0.00 0.00 1.27; C2 1.20 -0.20 2.07; C3 2.21 0.88 2.21; H4 1.90 1.82 2.69; C5 3.58 0.52 2.20; H6 4.28 1.27 2.59; C7 4.05 -0.88 2.06; C8 5.52 -1.12 2.14; C9 6.16 -2.39 1.82; H10 5.59 -3.78 1.85; H11 7.05 -2.66 2.41; C12 6.51 -0.07 2.29; H13 7.44 -0.34 2.81; H14 6.22 0.96 2.48; C15 3.04 -1.96 2.56; H16 3.17 -2.07 3.67; O17 3.21 -3.23 1.99; C18 1.62 -1.54 2.23; H19 0.88 -2.31 2.46; O20 5.49 -4.93 1.37; Ru(s) 1.43 -0.99 0.05; Ru(s) 0.03 1.55 0.03; Ru(s) -1.37 -0.94 0.11; Ru(s) 2.78 1.41 0.12; Ru(s) 4.10 -0.92 -0.06; Ru(s) 6.79 -0.91 0.25; Ru(s) 5.49 -3.24 -0.01; Ru(s) 2.78 -3.29 0.03; Ru(s) 4.07 -5.67 0.04; Ru(s) 6.90 -5.67 0.07"}}, "notes": ["Whatever has over nine atoms other than H is in a wider cell than the rest. Each energy is taken against its own cell's clean slab."], "run_times": ["a search for a fragment's poses with the learned potential PET-MAD (119 atoms): 1,253 s on 16 vCPUs (AMD EPYC).", "a search for a step's saddles with the learned potential PET-MAD (120 atoms): 816 s on 16 vCPUs (AMD EPYC).", "rev-vdW-DF2 search for a saddle and its ends in our DFT code, with the learned potential PET-MAD choosing the steps (120 atoms): 2,193 s on 16 vCPUs (AMD EPYC).", "rev-vdW-DF2 relaxation of a slab in our DFT code (100 atoms): 82 s on 16 vCPUs (AMD EPYC).", "rev-vdW-DF2 single point on a slab in our DFT code, with a search for lower electronic states, 3 runs (100 to 120 atoms): 38 to 1,061 s each on 16 vCPUs (AMD EPYC).", "r²SCAN+rVV10 single point on a slab in our DFT code, with a search for lower electronic states, 2 runs (100 to 120 atoms): 295 to 621 s each on 16 vCPUs (AMD EPYC).", "optB88-vdW single point on a slab in our DFT code, with a search for lower electronic states, 2 runs (100 to 120 atoms): 97 to 130 s each on 16 vCPUs (AMD EPYC).", "RPBE single point on a slab in our DFT code, with a search for lower electronic states, 2 runs (100 to 120 atoms): 71 to 120 s each on 16 vCPUs (AMD EPYC).", "searches for saddles and their ends with a learned potential, and not DFT (120 atoms): 25 s on one shared H100.", "rev-vdW-DF2 force constants of an adsorbate by finite differences in our DFT code, 4 runs (120 atoms): 1,136 to 1,623 s each on 16 vCPUs (AMD EPYC)."]}